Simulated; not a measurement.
{"formula": "Pd4Cu3Ge2", "space_group": "C2/m", "property": "Bader charges", "method": {"name": "r²SCAN, with Bader's analysis of the density", "program": "our DFT code", "known_error": "In our tests on over 100 crystals, our DFT code's and VASP's mean charges of an element differed by 0.01 e in the median, and by about 0.3 e at most, in perchlorates, where our DFT code's match a calculation with all the electrons."}, "notes": ["Sites are numbered by element in the order of the structure's list, and are given only where an element's atoms differ by 0.05 e or more.", "A Bader charge is not an oxidation state: in a salt it's usually smaller, and in an alloy it also counts how the atoms share the space.", "Our own script averages the atoms' charges, and gives any maximum of the density on a bond between two like atoms of a non-metal or metalloid to those atoms.", "Electrons between the atoms, as in an electride, count as an atom's unless the density has a maximum there."], "values": {"mean_charges_e": {"Pd": -0.33, "Cu": 0.19, "Ge": 0.38}, "charges_of_unlike_sites_e": {"Cu1": 0.26, "Cu2": 0.15}, "mean_basin_volumes_Å3": {"Pd": 15.7, "Cu": 11.3, "Ge": 13.3}}, "structure": {"cell": {"a": 7.848, "b": 3.96, "c": 8.025, "beta": 98.76}, "sites": [["Pd", "4i", 0.0057, 0, 0.3246], ["Pd", "4i", 0.3252, 0, 0.1159], ["Cu", "2a", 0, 0, 0], ["Cu", "4i", 0.339, 0, 0.4658], ["Ge", "4i", 0.3306, 0, 0.775]], "relaxed_in": "r²SCAN", "starting_structure": "a calculated one from the Alexandria database"}, "ground_state": {"method": "r²SCAN", "program": "our DFT code", "energy_above_hull_meV_per_atom": 77, "magnetic_order": "none"}, "run_times": {"this_property": ["Our DFT code, r²SCAN single point with Bader charges (9 atoms, 768 k-points): 27 s on 16 vCPUs (Intel Xeon)."]}}